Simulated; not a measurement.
{"formula": "MnPdSb6", "space_group": "C2/m", "property": "orbital make-up of the electronic states", "method": {"name": "r²SCAN+rVV10, with Löwdin's projections of the states", "program": "our DFT code", "known_error": "In our tests on 61 crystals, our DFT code and VASP agreed within 0.05 eV on a centre and 1 point on a share nine times in ten, but another choice of orbitals often changes a share by 10 to 60% of itself, and typically moves a centre by 0.1 eV, or by 0.3 for an early metal's d and 0.7 for a metal's p."}, "notes": ["Our DFT code projects the states on free atoms' orbitals, made orthogonal by Löwdin's method, and our own script averages over energy, so counts and shares are approximate.", "A shell's centre is the mean energy of the middle 80% of its filled states, over all its element's atoms, and its marks are the means around their 10% and 90% points. Its count includes its share of the bonds, so a formally empty shell has one too.", "Energies are from the Fermi level, and states are counted down to −12 eV, or −17 for Sb 5s and Sb 5p. A shell may have gaps between its marks, so its centre is a mean and needn't be a level. Weight in a distant band can pull a mark far out, and the centre too.", "Densities of states are of both spins, and are converged to about 5%, except beside narrow peaks and in dips. Those at the Fermi level are averaged over about 0.1 eV, so beside a steep edge they take in its tail.", "The rest of the states lies in shells that aren't named, such as most elements' outer s, or in no orbital, as between the atoms. Most metals' empty p shells aren't projected on, so their neighbours' counts and shares take in part of that weight.", "These states are calculated without spin–orbit coupling, which would split Sb 5p.", "The remaining notes are on the crystal's structure and ground state.", "r²SCAN+rVV10 can give a metal moments that are too large, or that the real one lacks, and can choose the wrong order."], "structure": {"cell": {"a": 13.408, "b": 9.444, "c": 9.452, "beta": 135.24}, "sites": [["Mn", "4e", 0.25, 0.25, 0], ["Pd", "4f", 0.25, 0.25, 0.5], ["Sb", "4i", 0.1561, 0, 0.308], ["Sb", "4i", 0.157, 0, 0.0027], ["Sb", "8j", 0.0013, 0.3469, 0.8449], ["Sb", "8j", 0.1531, 0.1565, 0.6535]], "relaxed_in": "r²SCAN+rVV10", "starting_structure": "a calculated one from the Alexandria database"}, "values": {"filled_shells": {"Mn 3d": {"electrons_per_atom": 5.7, "centre_eV": -3.2, "lower_mark_eV": -4.5, "upper_mark_eV": -1.3}, "Pd 4d": {"electrons_per_atom": 9.2, "centre_eV": -4.13, "lower_mark_eV": -5.6, "upper_mark_eV": -2.7}, "Sb 5s": {"electrons_per_atom": 1.7, "centre_eV": -9.59, "lower_mark_eV": -11.9, "upper_mark_eV": -4.7}, "Sb 5p": {"electrons_per_atom": 3.3, "centre_eV": -3.36, "lower_mark_eV": -7.2, "upper_mark_eV": -1.2}}, "states_at_the_fermi_level_per_eV_per_atom": 0.43, "mean_states_per_eV_per_atom_in_ranges_from_the_fermi_level": {"−1.5 to 0 eV": 0.33, "−0.3 to 0 eV": 0.37, "0 to 0.3 eV": 0.4, "0 to 1.5 eV": 0.59}, "shares_at_the_fermi_level_percent": {"Sb 5p": 55, "Mn 3d": 21, "Sb 5s": 11, "Pd 4d": 8, "the rest": 5}, "states_at_the_fermi_level_per_eV_per_atom_of_its_element": {"Mn 3d": 0.71, "Pd 4d": 0.27, "Sb 5s": 0.064, "Sb 5p": 0.32}}, "ground_state": {"method": "r²SCAN+rVV10", "program": "our DFT code", "energy_above_hull_meV_per_atom": 33, "magnetic_order": "antiferromagnetic"}, "notes_on_the_results": {"notes": ["Within 1.5 eV of the Fermi level the density of states, per eV and atom and averaged over about 0.1 eV, is highest (0.79) at +0.80 eV. Within 1.5 eV of the Fermi level it is lowest (0.17) at −0.85 eV."]}, "run_times": {"this_property": ["Our DFT code, r²SCAN+rVV10 single point with density of states (16 atoms, 6×6×6 k-mesh, 10×10×10 k-mesh for the density of states, spin-polarised): 8.3 min on 16 vCPUs (AMD EPYC)."]}}